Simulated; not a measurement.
{"formula": "Ag2GeS3", "space_group": "Cmc2_1", "property": "relaxed structure and ground state", "method": {"name": "revPBE", "program": "dft", "in_general": "The crystal is relaxed with density functional theory in a plane-wave PAW code, using revPBE, a GGA functional, with spin. DFT starts from a learned potential's guess (PET-MAD or PET-OMat) where that lies near the starting structure, and from the starting structure too where the guess goes far. A few collinear magnetic orders are tried wherever a moment survives, and the relaxation keeps the starting symmetry unless such an order lowers it. All this is at 0 K, for perfectly ordered crystals, without zero-point energy, spin–orbit coupling, a Hubbard U or long-range dispersion forces."}, "values": {"volume_Å3_per_atom": 23.84, "density_g_per_cm3": 4.46, "formation_energy_eV_per_atom": -0.198, "band_gap_eV": 0.45, "least_direct_gap_eV": 0.61, "magnetic_order": "none"}, "structure": {"cell": {"a": 12.14, "b": 7.139, "c": 6.601}, "sites": [["Ag", "8b", 0.1589, 0.1526, 0], ["Ge", "4a", 0, 0.3397, 0.4697], ["S", "4a", 0, 0.3585, 0.8334], ["S", "8b", 0.1546, 0.1926, 0.3871]], "relaxed_in": "revPBE", "starting_structure": "a calculated one from the Materials Project", "before_relaxation": {"space_group": "Cmc2_1", "cell": {"a": 11.824, "b": 7.03, "c": 6.446}, "sites": [["Ag", "8b", 0.1554, 0.1498, 0], ["Ge", "4a", 0, 0.3392, 0.4721], ["S", "4a", 0, 0.3598, 0.8358], ["S", "8b", 0.1563, 0.1938, 0.3896]]}}, "notes_on_the_results": {"notes": ["Relaxed Ag₂GeS₃: space group Cmc2_1, 12 atoms in the primitive cell, 23.84 Å³ per atom, 4.46 g/cm³", "Neighbours: Ag has 4 S at 2.57 to 2.66 Å [AgS₄ tetrahedron, angles 105 to 113°]. Ge has 4 S (2 at 2.22, 1 at 2.34 and 1 at 2.40 Å) [GeS₄ tetrahedron, angles 106 to 116°]. S1 has 2 Ge at 2.34 and 2.40 Å (116° apart) and 2 Ag at 2.66 Å. S2 has 1 Ge at 2.22 Å and 3 Ag (1 at 2.57, 1 at 2.58 and 1 at 2.63 Å). The shortest Ag–Ag distance is 3.86 Å and Ag–Ge 3.89 Å.", "Formation energy: −0.198 eV per atom, from fcc Ag (space group Fm-3m), Ge (space group Fd-3m) and orthorhombic S₈ (space group Fddd).", "Magnetism: no moments survive from a start with parallel spins.", "Band gap (revPBE): 0.45 eV, indirect, from a point near k = (1, 0.25, 0) to Γ. The least direct gap is 0.61 eV, at Γ. Here k is in the reciprocal axes of the conventional cell."]}, "run_times": {"this_calculation": ["revPBE single point, 3 runs (12 atoms): from 20 s (126 k-points) to 59 s (36 k-points, spin-polarised) on 4 vCPUs (Intel Xeon), summing to 1.8 min.", "revPBE relaxation (12 atoms, 72 k-points, 8 steps): 44 s on 4 vCPUs (Intel Xeon).", "revPBE single point with band energies, 2 runs (12 atoms, 96 k-points): 30 s (bands at 16 k-points) and 42 s (bands at 93 k-points) on 4 vCPUs (Intel Xeon).", "Together these used 15 vCPU-minutes."]}}